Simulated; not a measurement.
{"formula": "La2Pd2SiP", "space_group": "P-6m2", "property": "orbital make-up of the electronic states", "method": {"name": "r²SCAN, with Löwdin's projections of the states", "program": "our DFT code", "known_error": "In our tests on 61 crystals, our DFT code and VASP agreed within 0.05 eV on a centre and 1 point on a share nine times in ten, but another choice of orbitals often changes a share by 10 to 60% of itself, and typically moves a centre by 0.1 eV, or by 0.3 for an early metal's d and 0.7 for a metal's p."}, "notes": ["Our DFT code projects the states on free atoms' orbitals, made orthogonal by Löwdin's method, and our own script averages over energy, so counts and shares are approximate.", "A shell's centre is the mean energy of the middle 80% of its filled states, over all its element's atoms, and its marks are the means around their 10% and 90% points. Its count includes its share of the bonds, so a formally empty shell has one too.", "Energies are from the Fermi level, and states are counted down to −12 eV, or −17 for La 5d, Si 3p and P 3p. A shell may have gaps between its marks, so its centre is a mean and needn't be a level. Weight in a distant band can pull a mark far out, and the centre too.", "Densities of states are of both spins, and are converged to about 5%, except beside narrow peaks and in dips. Those at the Fermi level are averaged over about 0.1 eV, so beside a steep edge they take in its tail.", "The rest of the states lies in shells that aren't named, such as most elements' outer s, or in no orbital, as between the atoms. Most metals' empty p shells aren't projected on, so their neighbours' counts and shares take in part of that weight.", "The d shell of La is wide enough to take in part of the neighbours' states, so its weight in the filled states and at the Fermi level can be too high.", "The f shell of La is empty in the free atom, so its count is mixed in from other states, and its weight in the filled states and at the Fermi level depends much on the projection."], "structure": {"cell": {"a": 4.261, "c": 8.343}, "sites": [["La", "2g", 0, 0, 0.2449], ["Pd", "1c", "1/3", "2/3", 0], ["Pd", "1f", "2/3", "1/3", 0.5], ["Si", "1d", "1/3", "2/3", 0.5], ["P", "1e", "2/3", "1/3", 0]], "relaxed_in": "r²SCAN", "starting_structure": "a calculated one from the Open Quantum Materials Database"}, "values": {"filled_shells": {"La 5d": {"electrons_per_atom": 1.9, "centre_eV": -2.52, "lower_mark_eV": null, "upper_mark_eV": -0.3}, "La 4f": {"electrons_per_atom": 0.2, "centre_eV": -1.71, "lower_mark_eV": -4.6, "upper_mark_eV": -0.2}, "Pd 4d": {"electrons_per_atom": 9.2, "centre_eV": -3.37, "lower_mark_eV": -4.6, "upper_mark_eV": -1.8}, "Si 3p": {"electrons_per_atom": 3.1, "centre_eV": -2.03, "lower_mark_eV": -4.4, "upper_mark_eV": -0.2}, "P 3p": {"electrons_per_atom": 3.8, "centre_eV": -3.03, "lower_mark_eV": -5.1, "upper_mark_eV": -0.8}}, "states_at_the_fermi_level_per_eV_per_atom": 0.38, "mean_states_per_eV_per_atom_in_ranges_from_the_fermi_level": {"−1.5 to 0 eV": 0.7, "−0.3 to 0 eV": 0.77, "0 to 0.3 eV": 0.24, "0 to 1.5 eV": 0.49}, "shares_at_the_fermi_level_percent": {"La 5d": 30, "Si 3p": 29, "Pd 4d": 20, "P 3p": 11, "La 4f": 5, "the rest": 6}, "states_at_the_fermi_level_per_eV_per_atom_of_its_element": {"La 5d": 0.34, "La 4f": 0.054, "Pd 4d": 0.23, "Si 3p": 0.65, "P 3p": 0.24}}, "ground_state": {"method": "r²SCAN", "program": "our DFT code", "energy_above_hull_meV_per_atom": 35, "magnetic_order": "none"}, "notes_on_the_results": {"notes": ["Part of La 5d lies far down, among the s bands, which pull its lower mark down to −7.2 eV, so that isn't given as a value.", "Within 1.5 eV of the Fermi level the density of states, per eV and atom and averaged over about 0.1 eV, is highest (0.92) at +0.85 eV. It stays above half of that from +0.63 to +1.28 eV. Within 1.5 eV of the Fermi level it is lowest (0.20) at +0.30 eV."]}, "run_times": {"this_property": ["Our DFT code, r²SCAN single point with density of states (6 atoms, 500 k-points, 2,592-point k-mesh for the density of states): 40 s on 4 vCPUs (AMD EPYC)."]}}